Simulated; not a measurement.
{"material": "amorphous Co₅₄Fe₃₁Hf₁₅", "nominal_atomic_percent": {"Co": 54.0, "Fe": 31.0, "Hf": 15.0}, "how_its_cells_were_made": "The learned potential PET-OMat-S 1.0 cooled 4 melts of about 100 atoms (starting temperature 1800 to 2000 K) at 14 to 16 K/ps, with its pressure corrected to DFT's, to 45% of their starting temperature, and then to 300 K in a few ps. VASP, in r²SCAN at one k-point, with collinear spin from a ferromagnetic start, then relaxed each glass's atoms and volume at 0 K. So fast a quench leaves more disorder than a real glass has, and the composition may really crystallise or unmix.", "cell": "Number 3 of 4. One cell's values scatter about the glass's.", "atoms_in_the_cell": {"Co": 54, "Fe": 31, "Hf": 15}, "structure": {"method": "A learned potential's quench, relaxed in r²SCAN by VASP.", "cubic_cell_side_angstrom": 10.836, "positions_angstrom": {"Co": [[6.0, 10.27, 1.16], [10.42, 3.14, 7.52], [9.8, 6.56, 5.19], [9.1, 7.67, 7.19], [0.07, 3.01, 9.79], [5.66, 5.64, 2.0], [3.4, 4.63, 9.69], [3.38, 5.55, 7.49], [3.25, 2.6, 3.45], [1.13, 6.18, 4.34], [3.3, 0.36, 4.1], [1.49, 10.21, 0.43], [6.81, 3.31, 2.27], [5.1, 0.09, 9.9], [7.51, 6.17, 6.19], [1.47, 1.24, 2.68], [0.65, 3.77, 3.34], [6.78, 1.59, 6.69], [5.82, 5.89, 8.18], [3.04, 4.96, 3.17], [1.41, 9.83, 7.14], [7.03, 9.56, 3.18], [4.7, 1.07, 7.77], [8.02, 5.18, 1.27], [5.53, 4.93, 5.97], [1.53, 1.47, 10.58], [2.84, 0.17, 9.22], [3.29, 6.12, 5.17], [4.8, 2.02, 5.43], [10.73, 7.15, 9.36], [4.87, 7.28, 6.47], [6.35, 8.95, 9.92], [7.48, 1.13, 4.25], [10.49, 10.55, 2.07], [10.51, 0.4, 6.39], [1.19, 4.69, 6.1], [4.58, 9.47, 2.89], [10.42, 8.89, 5.64], [3.58, 5.96, 0.82], [7.9, 7.28, 2.43], [8.07, 8.17, 4.9], [8.21, 10.26, 6.3], [10.54, 2.06, 1.43], [3.39, 3.81, 5.71], [7.63, 0.22, 10.3], [5.01, 3.52, 7.82], [10.13, 1.5, 3.78], [0.54, 0.82, 8.5], [1.48, 8.98, 9.27], [6.73, 10.54, 8.13], [9.81, 5.61, 3.07], [2.59, 6.92, 9.39], [1.17, 5.87, 2.05], [10.34, 4.33, 1.14]], "Fe": [[5.52, 1.33, 3.11], [5.15, 4.15, 3.86], [7.58, 5.38, 3.87], [6.51, 1.98, 9.07], [6.08, 1.75, 0.64], [9.83, 5.56, 7.4], [0.89, 10.5, 4.44], [9.71, 4.22, 5.25], [4.15, 2.36, 10.03], [1.63, 7.75, 0.7], [1.1, 5.52, 10.63], [8.98, 3.31, 2.97], [3.01, 0.39, 6.4], [8.2, 0.82, 1.97], [6.84, 8.28, 7.41], [8.97, 1.98, 5.83], [5.84, 7.89, 1.33], [10.4, 8.91, 0.21], [3.14, 7.34, 2.68], [7.12, 3.35, 5.0], [3.73, 8.96, 0.17], [9.17, 10.24, 4.1], [8.89, 1.38, 8.28], [8.18, 9.22, 0.96], [9.86, 6.7, 0.87], [9.63, 4.94, 9.71], [4.9, 7.03, 9.96], [2.19, 9.59, 2.49], [9.98, 0.51, 10.59], [4.54, 3.42, 1.6], [1.12, 4.95, 8.42]], "Hf": [[7.88, 6.9, 9.65], [1.16, 7.27, 7.03], [2.44, 2.71, 8.06], [5.6, 7.24, 4.09], [4.02, 8.99, 8.06], [2.87, 8.72, 5.01], [1.2, 2.25, 5.33], [5.65, 10.19, 5.46], [8.47, 2.79, 0.01], [7.73, 3.97, 7.71], [2.05, 3.47, 1.06], [3.63, 0.7, 1.27], [10.75, 8.16, 3.05], [5.95, 4.46, 10.4], [9.57, 9.57, 8.55]]}}, "density": {"method": "The volume that VASP's r²SCAN gave after the learned potential's quench.", "known_error": "Against 31 measured amorphous metals it was 3% high on average, and its root-mean-square error in a change was 9%.", "g_per_cm3": 9.91}}